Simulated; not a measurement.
{"formula": "CaMg14Bi", "space_group": "Amm2", "property": "electric field gradients and quadrupole couplings", "method": {"name": "r²SCAN", "program": "dft", "known_error": "In our tests on 74 crystals, 83 quadrupole couplings of various elements lay typically 10% from the measured ones, and within 25% four times in five, though small ones can be far off."}, "notes": ["The gradients are for atoms at rest. Vzz is the tensor's principal value of largest size. A coupling is the size of eQVzz/h, for the isotope's tabulated quadrupole moment Q (Stone, IAEA, INDC(NDS)-0833, 2021, and for Bi arXiv:2503.19488). A site's number counts its element's sites in the structure's order. The gradients are calculated with harder PAW data than usual, which can change the gradients at elements other than Bi by about a tenth.", "Spin–orbit coupling is left out, which can move the gradients at and beside Bi. In our tests it moved some heavy elements' by next to nothing, and Bi's in Bi₂Se₃ by over half."], "caution": "Some of these results are doubtful; see the notes after them.", "structure": {"cell": {"a": 10.539, "b": 6.358, "c": 11.412}, "sites": [["Ca", "2a", 0, 0, 0], ["Mg", "2b", 0.5, 0, 0.0014], ["Mg", "2b", 0.5, 0, 0.5038], ["Mg", "4c", 0.2479, 0, 0.6672], ["Mg", "4c", 0.2579, 0, 0.1666], ["Mg", "4d", 0, 0.2455, 0.2497], ["Mg", "4e", 0.5, 0.2477, 0.7501], ["Mg", "8f", 0.2622, 0.2493, 0.9122], ["Bi", "2a", 0, 0, 0.4938]], "relaxed_in": "r²SCAN", "starting_structure": "a calculated one from the Alexandria database"}, "values": {"sites": {"Ca": {"Vzz_1e21_V_per_m2": 0.67, "asymmetry": 0.49, "isotope": "43Ca", "quadrupole_coupling_size_MHz": 0.659, "highest_NQR_line_MHz": 0.138}, "Mg1": {"Vzz_1e21_V_per_m2": 0.34, "asymmetry": 0.31, "isotope": "25Mg", "quadrupole_coupling_size_MHz": 1.66, "highest_NQR_line_MHz": 0.488}, "Mg2": {"Vzz_1e21_V_per_m2": null}, "Mg3": {"Vzz_1e21_V_per_m2": 0.4, "asymmetry": 0.36, "isotope": "25Mg", "quadrupole_coupling_size_MHz": 1.92, "highest_NQR_line_MHz": 0.563}, "Mg4": {"Vzz_1e21_V_per_m2": -0.16, "asymmetry": 0.64, "isotope": "25Mg", "quadrupole_coupling_size_MHz": 0.783, "highest_NQR_line_MHz": 0.22}, "Mg5": {"Vzz_1e21_V_per_m2": 1.07, "asymmetry": 0.75, "isotope": "25Mg", "quadrupole_coupling_size_MHz": 5.15, "highest_NQR_line_MHz": 1.42}, "Mg6": {"Vzz_1e21_V_per_m2": 0.25, "asymmetry": 0.22, "isotope": "25Mg", "quadrupole_coupling_size_MHz": 1.2, "highest_NQR_line_MHz": 0.355}, "Mg7": {"Vzz_1e21_V_per_m2": 0.51, "asymmetry": 0.93, "isotope": "25Mg", "quadrupole_coupling_size_MHz": 2.43, "highest_NQR_line_MHz": 0.652}, "Bi": {"Vzz_1e21_V_per_m2": -45.3, "asymmetry": 0.69, "Vzz_axis": "along b (towards a neighbouring Ca)", "isotope": "209Bi", "quadrupole_coupling_size_MHz": 463, "highest_NQR_line_MHz": 74.0}}}, "ground_state": {"method": "r²SCAN", "program": "dft", "energy_above_hull_meV_per_atom": 99, "magnetic_order": "none"}, "notes_on_the_results": {"notes": ["In 10²¹ V/m², Vzz comes out as +0.25 (asymmetry 0.28) at Mg2. That isn't given as a value, since it changes much with the k-points.", "By Löwdin's projections, Bi's p orbital along the axis of Vzz holds 1.52 electrons, and the two across it 1.48 each on average. These counts move charge from anions to cations, so they compare only between sites with like neighbours, and to about 0.03 electron. In our tests an imbalance of under 0.2 electron followed the gradient poorly.", "At Ca, Mg1, Mg3, Mg4, Mg5, Mg6 and Mg7, a coarser mesh of k-points may change the gradient by up to a quarter, or by 0.04 × 10²¹ V/m² where it is small.", "Where the asymmetry is near 1, Vzz's sign and axis say little.", "The remaining notes are on the crystal's structure and ground state.", "Learned potentials relaxed some other structures of this formula and put them higher, and DFT didn't calculate them, so one may still be lower."]}, "run_times": {"this_property": ["r²SCAN single point with electric field gradients, 2 runs (16 atoms, 800 eV cutoff): 33 s (256 k-points) and 56 s (480 k-points) on 16 vCPUs (AMD EPYC).", "r²SCAN single point (16 atoms, 648 k-points): 36 s on 16 vCPUs (AMD EPYC).", "Together these used 33 vCPU-minutes."]}}